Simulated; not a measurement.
{"material": "amorphous Be₀.₈Ca₀.₂O₁ on 4H-SiC", "family": "amorphous insulators on GaN and silicon carbide", "design": {"channel": "4H-SiC", "host": "Be", "guest": "Ca", "share": 0.2, "nitrogen": 0}, "what": "one cell of amorphous Be₀.₈Ca₀.₂O₁", "formula": "Be56Ca14O70", "method": "Quenched from the melt with the learned potential PET-MAD, which also gave the vibrations, and relaxed with its cell in r²SCAN (our DFT code). The gap with vibrations is from one snapshot, so its difference from the gap at rest is noisy. A gap is at Γ. It passes over one filled level for every 20 anions, and up to as many empty ones that are spread over fewer than ten atoms. The optical permittivity is from r²SCAN in VASP.", "check_against_measurements": {"summary": "Barriers for holes were compared with 18 photoemission values from three groups, mostly of simple oxides on GaN. A change of insulator within one group's values was 0.63 eV off, against 1.03 eV for predicting no change, but among the metal oxides alone it was hardly better than predicting no change. Barriers for electrons failed the same check (1.6 eV off, no better than no change), and oxynitrides, the interface's own dipole and the other properties are unchecked.", "properties": {"barrier for holes": {"bar": "missed, with an error in a change of 0.63 eV, where 0.5 was allowed and predicting no change gives 1.03", "least_change_taken_as_resolved": "0.65 eV"}}, "failed": {"barrier for electrons": "an error in a change of 1.63 eV, against a bar of 0.50 and 1.60 for predicting no change"}}, "known_limit": "Against 12 measured cases on GaN and SiC, ten of this method's conduction edges were within about 0.8 eV, as often high as low. MgO's was about 3 eV too low, and that of an oxide of Al and Ti 1.5 eV too high. So a change in the barrier for electrons between insulators was no better than predicting none.", "caveats": ["By our own rule, a cell is partly crystallised if its cations' strongest Bragg peak is over half a perfect crystal's. Glassy ones have 0.15 to 0.4 of it, and some lie between.", "The hybrid's gaps of these glasses can miss those of real films by about 2 eV either way. Silica's is 9.9 eV against a measured 8.9 (Afanas'ev and Stesmans, 2000), and MgO's barriers on GaN are 2.3 eV for holes and 0.1 for electrons, against a measured 1.2 and 2.8 (Supardan and colleagues, 2019)."], "quench_ps": 14.7, "partly_crystallised": false, "density_g_cm3": 2.524, "optical_permittivity_zz": 2.773, "gap_ev": {"r2scan": 4.652, "hse06": 5.751, "dielectric_dependent_pbe0": 7.548, "dielectric_dependent_pbe0_with_vibrations": 7.075}, "cations": {"Be": {"anions_around": 3.446, "median_bond_angstrom": 1.584}, "Ca": {"anions_around": 6.143, "median_bond_angstrom": 2.417}}, "largest_force_left_ev_angstrom": 0.043, "structure_from_learned_potential": {"lattice_angstrom": [[11.328, 0.0, 0.0], [0.0, 11.328, 0.0], [0.0, 0.0, 11.328]], "sites_fractional": [["O", 0.7172, 0.8214, 0.3346], ["Be", 0.5713, 0.9999, 0.1159], ["O", 0.3002, 0.9316, 0.4338], ["O", 0.7301, 0.4765, 0.4739], ["O", 0.9339, 0.3893, 0.8179], ["Be", 0.6864, 0.0764, 0.9151], ["Be", 0.8671, 0.0845, 0.8689], ["Be", 0.5616, 0.2839, 0.327], ["Be", 0.8256, 0.7439, 0.6963], ["O", 0.0012, 0.0327, 0.8913], ["Ca", 0.3634, 0.0922, 0.3167], ["Ca", 0.8503, 0.8228, 0.9855], ["O", 0.3991, 0.1583, 0.9031], ["Be", 0.3541, 0.8536, 0.3394], ["Ca", 0.3022, 0.33, 0.8575], ["O", 0.5089, 0.0451, 0.49], ["O", 0.8755, 0.4164, 0.2359], ["O", 0.0232, 0.8844, 0.6809], ["Be", 0.7329, 0.1205, 0.269], ["O", 0.3751, 0.5445, 0.7087], ["Be", 0.4627, 0.8123, 0.71], ["Be", 0.0063, 0.4401, 0.2029], ["Be", 0.0092, 0.678, 0.3073], ["Be", 0.2721, 0.249, 0.5505], ["O", 0.1325, 0.8966, 0.0678], ["O", 0.3027, 0.4446, 0.0181], ["Be", 0.6621, 0.8954, 0.2386], ["O", 0.2039, 0.9619, 0.809], ["O", 0.5546, 0.4843, 0.5966], ["Be", 0.1385, 0.231, 0.1486], ["Be", 0.2887, 0.6577, 0.6683], ["Be", 0.6983, 0.5744, 0.0117], ["O", 0.6586, 0.7068, 0.9965], ["O", 0.2886, 0.6692, 0.5235], ["O", 0.5418, 0.5565, 0.3535], ["Be", 0.492, 0.1347, 0.9999], ["O", 0.1079, 0.1287, 0.057], ["O", 0.5167, 0.3884, 0.8216], ["Be", 0.0739, 0.1479, 0.9272], ["O", 0.7332, 0.089, 0.4047], ["O", 0.1619, 0.6717, 0.0515], ["Ca", 0.2077, 0.5008, 0.4261], ["O", 0.2338, 0.2122, 0.2398], ["Be", 0.2988, 0.8888, 0.7492], ["Ca", 0.6136, 0.8706, 0.4998], ["O", 0.1431, 0.2831, 0.5747], ["Be", 0.1114, 0.7811, 0.9951], ["Ca", 0.7686, 0.5832, 0.2979], ["O", 0.6534, 0.5486, 0.1344], ["Be", 0.0369, 0.7405, 0.7386], ["Be", 0.2193, 0.4258, 0.1247], ["O", 0.3228, 0.88, 0.2079], ["O", 0.037, 0.7923, 0.8806], ["O", 0.591, 0.6044, 0.7907], ["O", 0.5778, 0.0123, 0.9744], ["O", 0.5618, 0.2693, 0.0289], ["Be", 0.4869, 0.6658, 0.3005], ["O", 0.413, 0.8492, 0.9897], ["Be", 0.5071, 0.6035, 0.679], ["O", 0.733, 0.4772, 0.927], ["Be", 0.1364, 0.6483, 0.1806], ["O", 0.3305, 0.314, 0.4351], ["Be", 0.9789, 0.6091, 0.5592], ["O", 0.5741, 0.8439, 0.8043], ["Be", 0.4515, 0.4249, 0.6912], ["Be", 0.5938, 0.5068, 0.4632], ["Ca", 0.2755, 0.6074, 0.8977], ["Be", 0.6913, 0.4482, 0.6025], ["O", 0.4725, 0.0984, 0.138], ["O", 0.0483, 0.4895, 0.5814], ["Be", 0.1121, 0.531, 0.7011], ["O", 0.8515, 0.1793, 0.7568], ["O", 0.3988, 0.3067, 0.6403], ["Ca", 0.1163, 0.1088, 0.6694], ["Be", 0.6212, 0.1353, 0.4921], ["Be", 0.4122, 0.7152, 0.5035], ["O", 0.5675, 0.2729, 0.458], ["O", 0.6992, 0.1571, 0.6073], ["Be", 0.0331, 0.3519, 0.5758], ["Be", 0.445, 0.3087, 0.5098], ["O", 0.746, 0.4061, 0.7178], ["Be", 0.8505, 0.0257, 0.4372], ["O", 0.1156, 0.2373, 0.8411], ["Be", 0.0648, 0.3636, 0.8335], ["O", 0.7983, 0.1408, 0.9874], ["Be", 0.7187, 0.8793, 0.7738], ["Ca", 0.814, 0.308, 0.3918], ["Be", 0.5205, 0.894, 0.9245], ["Be", 0.4299, 0.8201, 0.1265], ["Be", 0.641, 0.7161, 0.8517], ["O", 0.9226, 0.9737, 0.1096], ["O", 0.5072, 0.7255, 0.6035], ["O", 0.625, 0.177, 0.8306], ["O", 0.1524, 0.4602, 0.8065], ["Be", 0.8456, 0.1581, 0.6116], ["O", 0.4498, 0.7671, 0.3821], ["O", 0.9081, 0.29, 0.5794], ["O", 0.4542, 0.2958, 0.2489], ["O", 0.2798, 0.448, 0.2478], ["O", 0.4626, 0.6772, 0.1634], ["O", 0.0933, 0.3615, 0.1277], ["Be", 0.8186, 0.452, 0.8259], ["Be", 0.314, 0.3186, 0.2915], ["O", 0.8977, 0.7253, 0.235], ["Be", 0.5864, 0.6719, 0.109], ["Be", 0.9259, 0.0209, 0.2389], ["Ca", 0.4537, 0.4684, 0.147], ["Be", 0.8218, 0.0737, 0.1043], ["Ca", 0.7699, 0.3244, 0.0863], ["O", 0.5504, 0.8757, 0.1725], ["O", 0.7725, 0.7521, 0.8177], ["Be", 0.9044, 0.929, 0.6286], ["O", 0.064, 0.5562, 0.2497], ["Be", 0.3695, 0.0014, 0.539], ["O", 0.7707, 0.9816, 0.8484], ["O", 0.9109, 0.0475, 0.5587], ["O", 0.9947, 0.6759, 0.4455], ["O", 0.1487, 0.6624, 0.7041], ["Ca", 0.4613, 0.1226, 0.7085], ["O", 0.9288, 0.666, 0.6734], ["O", 0.4009, 0.9349, 0.6652], ["O", 0.7813, 0.8624, 0.6345], ["Be", 0.7135, 0.1831, 0.7348], ["O", 0.6598, 0.2407, 0.2432], ["Be", 0.5529, 0.2777, 0.8922], ["Be", 0.0698, 0.9202, 0.8188], ["Be", 0.042, 0.0027, 0.0468], ["O", 0.8696, 0.1458, 0.2282], ["Be", 0.5324, 0.2248, 0.1568], ["O", 0.2931, 0.1134, 0.5762], ["Ca", 0.1408, 0.8081, 0.4838], ["Ca", 0.2911, 0.009, 0.9989], ["O", 0.1374, 0.7566, 0.2719], ["O", 0.9177, 0.9438, 0.349], ["O", 0.3395, 0.7592, 0.76], ["O", 0.7038, 0.0163, 0.176], ["Be", 0.6218, 0.4774, 0.826], ["Be", 0.8704, 0.3172, 0.7158], ["Be", 0.1931, 0.8437, 0.1832], ["Be", 0.8518, 0.8263, 0.3091]]}, "structure_after_r2scan": {"lattice_angstrom": [[11.326, 0.027, -0.237], [0.027, 11.419, -0.072], [-0.237, -0.072, 11.125]], "sites_fractional": [["O", 0.7204, 0.8075, 0.3282], ["Be", 0.57, 0.0065, 0.1204], ["O", 0.2871, 0.9256, 0.4377], ["O", 0.7265, 0.4679, 0.4657], ["O", 0.9441, 0.3912, 0.8145], ["Be", 0.6836, 0.0872, 0.9233], ["Be", 0.8664, 0.0893, 0.8712], ["Be", 0.5629, 0.28, 0.3397], ["Be", 0.8252, 0.7473, 0.7056], ["O", 0.9946, 0.0273, 0.891], ["Ca", 0.3691, 0.0846, 0.3167], ["Ca", 0.8729, 0.7973, 0.0194], ["O", 0.3913, 0.1504, 0.9004], ["Be", 0.3417, 0.8511, 0.341], ["Ca", 0.3085, 0.3224, 0.8497], ["O", 0.4991, 0.034, 0.4913], ["O", 0.8798, 0.4184, 0.2299], ["O", 0.0209, 0.8765, 0.6746], ["Be", 0.73, 0.1134, 0.2777], ["O", 0.3856, 0.5532, 0.7137], ["Be", 0.4582, 0.8178, 0.7112], ["Be", 0.0086, 0.4404, 0.1949], ["Be", 0.0078, 0.6752, 0.2981], ["Be", 0.2451, 0.2387, 0.5171], ["O", 0.1276, 0.8947, 0.0656], ["O", 0.3016, 0.4399, 0.0142], ["Be", 0.6645, 0.8948, 0.2398], ["O", 0.1968, 0.9636, 0.8108], ["O", 0.5573, 0.491, 0.5926], ["Be", 0.141, 0.2305, 0.1459], ["Be", 0.2906, 0.6584, 0.6672], ["Be", 0.7063, 0.5769, 0.0143], ["O", 0.6673, 0.7095, 0.004], ["O", 0.2849, 0.6655, 0.5201], ["O", 0.5429, 0.5641, 0.3469], ["Be", 0.4911, 0.141, 0.9957], ["O", 0.1082, 0.1271, 0.0544], ["O", 0.5355, 0.4092, 0.833], ["Be", 0.0754, 0.1421, 0.9198], ["O", 0.7189, 0.0659, 0.4083], ["O", 0.1723, 0.673, 0.0521], ["Ca", 0.2042, 0.4979, 0.4228], ["O", 0.2403, 0.2129, 0.2391], ["Be", 0.2954, 0.8932, 0.7554], ["Ca", 0.6113, 0.8676, 0.4922], ["O", 0.119, 0.2711, 0.5429], ["Be", 0.1222, 0.7802, 0.9893], ["Ca", 0.7691, 0.5843, 0.2996], ["O", 0.6498, 0.5425, 0.1293], ["Be", 0.037, 0.7335, 0.7362], ["Be", 0.2201, 0.4231, 0.1197], ["O", 0.3179, 0.8841, 0.2068], ["O", 0.0428, 0.7858, 0.8754], ["O", 0.6145, 0.6155, 0.7837], ["O", 0.58, 0.0184, 0.9766], ["O", 0.5616, 0.2759, 0.0327], ["Be", 0.4851, 0.6721, 0.2949], ["O", 0.4151, 0.8608, 0.9891], ["Be", 0.5155, 0.6116, 0.6785], ["O", 0.7602, 0.4899, 0.9316], ["Be", 0.144, 0.6469, 0.1807], ["O", 0.3238, 0.321, 0.4405], ["Be", 0.9668, 0.6063, 0.5543], ["O", 0.5758, 0.8472, 0.8073], ["Be", 0.4615, 0.4339, 0.7012], ["Be", 0.5925, 0.51, 0.4582], ["Ca", 0.2766, 0.6003, 0.893], ["Be", 0.6922, 0.4485, 0.5981], ["O", 0.4731, 0.1067, 0.1377], ["O", 0.038, 0.4856, 0.5721], ["Be", 0.1102, 0.5249, 0.6921], ["O", 0.8534, 0.1854, 0.7632], ["O", 0.4111, 0.3133, 0.6588], ["Ca", 0.1125, 0.1041, 0.6596], ["Be", 0.6131, 0.1221, 0.4978], ["Be", 0.4065, 0.7151, 0.5016], ["O", 0.5546, 0.2567, 0.47], ["O", 0.6937, 0.1377, 0.6153], ["Be", 0.0179, 0.3491, 0.5687], ["Be", 0.4373, 0.3054, 0.5242], ["O", 0.7497, 0.4224, 0.7207], ["Be", 0.8444, 0.0178, 0.442], ["O", 0.1177, 0.2293, 0.8325], ["Be", 0.0728, 0.3572, 0.8259], ["O", 0.8015, 0.1397, 0.9966], ["Be", 0.7174, 0.8887, 0.774], ["Ca", 0.8274, 0.3062, 0.3819], ["Be", 0.5209, 0.9022, 0.924], ["Be", 0.4304, 0.8281, 0.1269], ["Be", 0.6524, 0.7268, 0.8564], ["O", 0.9269, 0.9749, 0.1181], ["O", 0.5031, 0.7322, 0.6039], ["O", 0.6272, 0.1896, 0.8366], ["O", 0.1608, 0.4497, 0.7918], ["Be", 0.8374, 0.1582, 0.6158], ["O", 0.4408, 0.7663, 0.38], ["O", 0.8931, 0.2901, 0.5808], ["O", 0.4581, 0.3026, 0.2546], ["O", 0.2813, 0.4497, 0.246], ["O", 0.4655, 0.6849, 0.1551], ["O", 0.0939, 0.3595, 0.1224], ["Be", 0.8378, 0.4657, 0.8254], ["Be", 0.3188, 0.3209, 0.2923], ["O", 0.8988, 0.726, 0.2176], ["Be", 0.5865, 0.6659, 0.1037], ["Be", 0.9307, 0.0152, 0.2526], ["Ca", 0.4545, 0.4698, 0.1482], ["Be", 0.8239, 0.0706, 0.1137], ["Ca", 0.7674, 0.3282, 0.0831], ["O", 0.5419, 0.8916, 0.1879], ["O", 0.7838, 0.7754, 0.8324], ["Be", 0.9001, 0.9263, 0.6278], ["O", 0.0663, 0.5567, 0.2432], ["Be", 0.3621, 0.9988, 0.5406], ["O", 0.7522, 0.0119, 0.8227], ["O", 0.9075, 0.0481, 0.5652], ["O", 0.9766, 0.6733, 0.4365], ["O", 0.1468, 0.6549, 0.6979], ["Ca", 0.4662, 0.1268, 0.7077], ["O", 0.9213, 0.6614, 0.6748], ["O", 0.3937, 0.942, 0.6734], ["O", 0.7782, 0.8598, 0.6341], ["Be", 0.7175, 0.1403, 0.7488], ["O", 0.6619, 0.238, 0.2548], ["Be", 0.5709, 0.2963, 0.8953], ["Be", 0.0667, 0.9151, 0.8162], ["Be", 0.0388, 0.0032, 0.045], ["O", 0.871, 0.1386, 0.2508], ["Be", 0.5333, 0.2304, 0.1619], ["O", 0.2884, 0.1187, 0.5638], ["Ca", 0.1329, 0.8042, 0.4881], ["Ca", 0.2902, 0.0146, 0.0058], ["O", 0.1379, 0.7555, 0.273], ["O", 0.9175, 0.9333, 0.3589], ["O", 0.3347, 0.7636, 0.7592], ["O", 0.7077, 0.0134, 0.1761], ["Be", 0.6472, 0.4872, 0.8172], ["Be", 0.8629, 0.318, 0.7206], ["Be", 0.1893, 0.8431, 0.1822], ["Be", 0.8552, 0.8168, 0.3108]]}, "run_times": ["r²SCAN and HSE06 on the channel's crystal in our DFT code (8 atoms): 8 s on 16 vCPUs (Intel Xeon).", "melt, quench and vibrations of the glass with PET-MAD, 6 runs (140 atoms): 3,259 to 3,613 s each on 4 vCPUs (AMD EPYC).", "r²SCAN relaxation of the glass in our DFT code, 6 runs (140 atoms): 120 to 426 s each on 16 vCPUs (AMD EPYC, Intel Xeon).", "levels of the glass in our DFT code, once with HSE06 and twice with dielectric-dependent PBE0, 6 runs (140 atoms): 151 to 317 s each on 16 vCPUs (AMD EPYC, Intel Xeon).", "melt and quench of the insulator on the channel with PET-MAD, 10 runs (310 atoms): 1,096 to 2,112 s each on 16 vCPUs (AMD EPYC, Intel Xeon).", "r²SCAN relaxation of the stack in our DFT code, 10 runs (406 atoms): 136 to 424 s each on 16 vCPUs (AMD EPYC, Intel Xeon)."]}